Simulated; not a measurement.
{"formula": "Ni6Ir2Si", "space_group": "C2/m", "property": "relaxed structure and formation energy", "method": {"name": "r²SCAN", "program": "dft", "known_error": "On magnetic metals in our tests, it missed measured formation enthalpies by 0.08 eV per atom and volumes by 2% on average. Its competing phases and elements may have used any of our builds. Put on one zero, their energies agreed within 0.13 meV per atom in nine of ten, but about one magnetic run in fifty ended in another state."}, "notes": ["A learned potential took the relaxation's first steps, and DFT finished it. No distortion of lower symmetry was looked for, except any that an order of spins or orbitals brings, so the crystal may be unstable against one.", "The values with spin–orbit coupling rest on a further run, with no atom moved and the spins started along c. All the others leave it out.", "The hull is built from a list of measured and predicted phases of these elements, in the same method. Most of those were relaxed by a learned potential and then loosely by DFT, which in a few left the potential's cell as it was.", "In our tests the cohesive energies of 22 transition metals missed by 0.4 eV per atom on average, and a compound carries its elements' errors in proportion.", "The states at the Fermi level are averaged over about 0.1 eV.", "A label such as Ni1 counts that element's sites, in the structure's order.", "The formation energy is relative to ferromagnetic fcc Ni, fcc Ir and diamond Si.", "Our list of phases has no other structure of this formula, so none was compared.", "r²SCAN can give a metal moments that are too large, or that the real one lacks, and can choose the wrong order."], "values": {"formation_energy_eV_per_atom": -0.139, "energy_above_hull_meV_per_atom": 65, "cohesive_energy_eV_per_atom": 5.34, "band_gap_eV": 0.0, "states_at_fermi_level_per_eV_per_atom": 0.87, "unenhanced_sommerfeld_coefficient_mJ_per_K2_per_mol_of_atoms": 2.04, "density_g_per_cm3": 12.25, "volume_Å3_per_atom": 11.52, "magnetic_order": "ferromagnetic", "kind_of_order_is_decided_in_this_method": true, "net_moment_μB_per_formula_unit": 4.13, "formation_energy_with_spin_orbit_eV_per_atom": -0.139, "band_gap_with_spin_orbit_eV": 0.0, "states_at_fermi_level_with_spin_orbit_per_eV_per_atom": 0.92, "dimensions_of_bonding": 3, "is_polar": false, "nearest_neighbours_Å": {"Ir–Si": 2.45, "Ni–Ni": 2.45}, "neighbours": {"Ni1": "7 Ni at 2.45 to 2.62 Å, 1 Si at 2.54 Å and 4 Ir (2 at 2.58 and 2 at 2.60 Å) [cuboctahedron]", "Ni2": "8 Ni at 2.48 to 2.58 Å, 1 Si at 2.54 Å and 3 Ir at 2.56 Å [cuboctahedron]", "Ni3": "8 Ni at 2.45 to 2.50 Å, 2 Ir at 2.54 and 2.55 Å and 2 Si at 2.62 Å [cuboctahedron]", "Ir": "2 Si at 2.45 Å, 9 Ni at 2.54 to 2.60 Å and 1 Ir at 2.68 Å [cuboctahedron]", "Si": "4 Ir at 2.45 Å and 8 Ni (4 at 2.54 and 4 at 2.62 Å) [cuboctahedron]"}, "shortest_distances_of_other_pairs_Å": {"Si–Si": 3.57}, "lowest_mixture_of_other_formulas": [{"formula": "NiIr", "space_group": "I4_1/amd", "share_of_atoms": 0.444, "formation_energy_eV_per_atom": -0.021, "structure_is_from": "Alexandria"}, {"formula": "Ni3Si", "space_group": "Pm-3m", "share_of_atoms": 0.444, "formation_energy_eV_per_atom": -0.437, "structure_is_from": "the Materials Project"}, {"formula": "Ni", "share_of_atoms": 0.111}], "energy_above_that_mixture_meV_per_atom": 65}, "structure": {"cell": {"a": 11.071, "b": 3.572, "c": 5.566, "beta": 109.64}, "sites": [["Ni", "4i", 0.1144, 0, 0.6744], ["Ni", "4i", 0.2235, 0, 0.3319], ["Ni", "4i", 0.3277, 0, 0.0014], ["Ir", "4i", 0.4446, 0, 0.6798], ["Si", "2a", 0, 0, 0]], "relaxed_in": "r²SCAN", "before_relaxation": {"source": "a calculated one from the Alexandria database", "space_group": "C2/m", "cell": {"a": 11.103, "b": 3.601, "c": 5.642, "beta": 109.37}, "sites": [["Ni", "4i", 0.114, 0, 0.6759], ["Ni", "4i", 0.2235, 0, 0.3334], ["Ni", "4i", 0.329, 0, 0.0001], ["Ir", "4i", 0.4448, 0, 0.6777], ["Si", "2a", 0, 0, 0]]}}, "run_times": {"relaxation_and_ground_state": ["The learned potential PET-OMat, first guess at the structure, which DFT may not use (9 atoms): 9 s on 4 vCPUs (AMD EPYC).", "r²SCAN single point, 2 runs (9 atoms): 10 s (80 k-points, spin-polarised) and 10 s (360 k-points, light settings) on 4 vCPUs (AMD EPYC).", "r²SCAN single point, 46 runs (spin-polarised): from 5 s (9 atoms, 360 k-points, light settings) to 73 s (36 atoms, 256 k-points) on 16 vCPUs, summing to 13 min.", "r²SCAN relaxation, 4 runs (spin-polarised): from 18 s (9 atoms, 432 k-points, 6 steps) to 85 s (18 atoms, 192 k-points, 7 steps) on 16 vCPUs (AMD EPYC), summing to 4.1 min.", "r²SCAN single point, 2 runs (9 atoms, 360 k-points, spin-polarised, light settings): 2.8 to 4.6 min each on 16 vCPUs (AMD EPYC).", "r²SCAN single point with band energies, 2 runs (9 atoms, 1,024 k-points, spin-polarised): 26 s (bands at 287 k-points) and 33 s (bands at 288 k-points) on 16 vCPUs (AMD EPYC).", "r²SCAN single point with density of states (9 atoms, 225 k-points, 1,800-point k-mesh for the density of states, spin-polarised): 23 s on 16 vCPUs (AMD EPYC).", "r²SCAN+SOC single point with density of states (9 atoms, 225 k-points, 1,800-point k-mesh for the density of states): 68 s on 16 vCPUs (AMD EPYC).", "Together these used 7.1 vCPU-hours."]}}